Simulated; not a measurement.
{"subject": "A step of wet etching: the Si–Si bond of SiH₂(OH)–SiH₃, attacked in water by NH₂O⁻, with 3 further water molecules", "context": "The cluster is a free molecule that stands for one site of silicon, with no lattice to hold it. The etchant is met in alkalis with hydroxylamine. Clusters and etchants are crossed systematically, so this needn't be a workable etch, and one step's rate isn't a film's etch rate.", "cluster_smiles": "O[SiH2:1][SiH3:2]", "etchant_smiles": "[O-:3]N", "numbered_atoms": "1 is the centre, 2 leaves it, and 3 or an atom like it attacks. Protons on N, O, S and halogens are free to move, so the names are of the starting forms.", "total_charge": -1, "method": {"search": "A learned potential (OrbMol-v2), with a correction for the solvent that we fitted to DFT, searched at random for the complexes, intermediates and saddles, with protons passing directly or by way of the other molecules. It kept only paths on which the named etchant breaks the named bond, though a water may bind the centre too, and which leave the cluster's other bonds whole. So an attack by another of the molecules, on another bond or on a capping group may be faster. Most of that search ran on a quicker network that we taught to copy the potential, which then refined the lowest. All structures are closed shells, so no path by way of radicals, or of the solid's own electrons and holes, was searched.", "structures_and_vibrations": "B3LYP-D4 in PySCF, in a C-PCM continuum of water with SMD's radii (but at least 2 Å for metals), then converged the lowest candidates, followed each saddle downhill to both its ends by relaxations in short steps, and gave the vibrations, by differences of its forces. Its basis is def2-SVP on H to F, and def2-TZVP on heavier atoms without the main groups' f functions, with diffuse functions on N, chalcogens and halogens. Every structure, vibration and energy here is from DFT or beyond. ", "energies": "Final energies are single points by PySCF, in the def2-TZVPD basis with density fitting, in SMD's continuum of water at 25 °C, with SMD18's radii for Br and I and at least 2 Å for each metal. Elements past Kr have def2's scalar-relativistic core potentials, and there is no other relativity, no spin–orbit coupling and no counterpoise correction. The second continuum is C-PCM, with 1.2 times the van der Waals radii (1.32 Å for H, and at least 2.4 Å for metals) and no surface tensions. The values in a vacuum are on the same structures. There most ions with two or more negative charges don't bind their last electrons, which only the basis holds in. CCSD(T) is a composite estimate of its basis limit in a vacuum, with ωB97M-V's solvation energy added: Hartree–Fock in quadruple zeta, MP2's correlation extrapolated from triple and quadruple zeta (both by PySCF), and Psi4's DLPNO-CCSD(T) less its local MP2 in triple zeta, with its normal cut-offs, but for a tight one on pairs and looser ones on triples. The bases are jun-cc-pV(n+d)Z for H, B to F and Al to Cl, cc-pwCVnZ for the d block, and aug-cc-pwCVnZ less its highest diffuse shell for the heavier p block, with core potentials from Cu on. The d block's outer cores and the heavier p block's d shells are correlated, and other cores are frozen. On 14 small reactions of ours, the local approximation was 0.014 eV (0.6% of their mean size) from canonical CCSD(T) on average, and at most 0.04 eV (3%), and bound every complex a little too weakly.", "charges_and_bond_orders": "Charges, Wiberg's bond orders (both in intrinsic atomic orbitals) and frontier levels are ωB97M-V's in SMD. Atoms are numbered by their lines in that point's own structure, and angles are in degrees.", "free_energies": "A free energy adds to each method's energy the zero-point and thermal terms of a rigid rotor and harmonic oscillator, with Grimme's free-rotor entropy for soft modes, at 1 mol/L. Each state is the lowest arrangement that was found for it, with no symmetry number or entropy of conformers, so values are for one bond. Changes of conformer and of hydrogen bonds, the moves of protons away from an intermediate's centre or within the reactants' and products' complexes, and a metal's uptake of water are all taken to be fast.", "barriers_and_rates": "The barrier is the largest rise in free energy along the path, from the separate reactants, their complex, or any intermediate that is reached before that rise's top. B3LYP-D4, with estimated thermal terms, judges which minima off the path are so reached. But where such a minimum seemed deep enough to raise the barrier, and its way in lay within about 30 kJ/mol of that top, ωB97M-V at 25 °C settles it for all methods. Every method's barrier is along the path that is lowest by ωB97M-V, which needn't be its own lowest. Rates are Eyring's, with no tunnelling or recrossing. The continuum is that of pure water at 25 °C at every temperature, which is a rough stand-in for a hot or concentrated bath, and its own entropy is counted in the energy. Bringing molecules together costs a gas's entropy here, so a barrier from the separate reactants probably grows too fast with temperature, by roughly 15 kJ/mol in 100 K, and these rates give no reliable activation energy."}, "known_errors": "These calculations missed their check against measurements, in every method. On 31 measured rates of molecules in water, ωB97M-V's barriers are 13 kJ/mol (17%) off on average, which is over a hundredfold in rate. It orders 49 of 53 clearly different pairs of molecules' rates rightly, but its differences are about as far off as the measured ones are large. Against 19 etch rates of Si, Ge and their compounds, each taken as one site's barrier, it's 27 kJ/mol (30%) off, and orders only 16 of 21 clear pairs rightly, so it doesn't predict selectivities. Its 22 activation energies are 30 kJ/mol (51%) too low on average. No molecule tested an oxidation, fluoride's attack on Si, or any bond of Si or Ge but Si–O, and nothing tested HfO₂, ZrO₂, a low-k film or any III–V compound but AlN. For Si–Si and Si–H bonds, ωB97M-V's barriers are 4 kJ/mol (5%) off on average against five etch rates of silicon, in baths with no oxidant. In our own tests, three new searches in place of the one, with an earlier and less thorough way of following them up, moved 102 barriers by 4 kJ/mol (6%) on average, 13 of them by over 10, and by at most 26. Converging and vibrating the structures again in a triple-zeta basis on every atom moved 21 smaller cases' barriers by 1.2 kJ/mol (1.4%) on average, and by at most 4. The forces leave out the grid's response. Adding it, on a finer grid, moved 34 structures' free energies by 0.3 kJ/mol on average (0.4% of a typical barrier), and by at most 3.", "separate_reactants": {"about": "The zero of every level is the cluster alone at 1 mol/L, and the etchant together with its waters at 1 mol/L, each in the continuum. The etchant's waters are arranged as in a further search, for forms with fewer hydrogen bonds, whose softer vibrations lower the free energy. ", "cluster": {"centre": "Si2", "centre's_charge": 0.87, "centre's_neighbours": [{"atoms": "Si2–Si3", "group": "SiH₃, which leaves", "length_ang": 2.346, "bond_order": 0.99, "charge": 0.37}, {"atoms": "Si2–O1", "group": "OH", "length_ang": 1.669, "bond_order": 0.75, "charge": -0.92, "hydrogen_bonds_accepted": 0, "angle_from_the_leaving_atom": 106}, {"atoms": "Si2–H5", "group": "H", "length_ang": 1.489, "bond_order": 0.91, "charge": -0.18, "angle_from_the_leaving_atom": 111}, {"atoms": "Si2–H6", "group": "H", "length_ang": 1.489, "bond_order": 0.9, "charge": -0.18, "angle_from_the_leaving_atom": 111}], "highest_filled_eV": -10.13, "lowest_empty_eV": 0.879}, "etchant_with_its_waters": {"molecules": "H₂NO⁻ + 3 H₂O", "highest_filled_eV": -8.154, "imaginary_modes_counted_as_real_per_cm": ["20i"]}}, "mechanism": "associative: the centre takes a new group, and the bond breaks afterwards", "lowest_path_found": [{"point": "the reactants' complex", "molecules": "Si₂H₅O⁻ + H₃NO + 3 H₂O", "free_energy_at_25_C_kJ_per_mol": {"ωB97M-V": -9.4, "PBE0-D3(BJ)": -12.8, "r²SCAN-D4": -14.2, "LC-ωPBE-D3(BJ)": -5.3, "CCSD(T)": -10.0, "ωB97M-V in C-PCM": -14.1}, "energy_without_thermal_terms_by_ωB97M-V_kJ_per_mol": -80.2, "centre": "Si2", "centre's_charge": 0.87, "centre's_neighbours": [{"atoms": "Si2–Si3", "group": "SiH₃, which leaves", "length_ang": 2.361, "bond_order": 0.94, "charge": 0.3}, {"atoms": "Si2–O1", "group": "O", "length_ang": 1.615, "bond_order": 0.9, "charge": -1.03, "hydrogen_bonds_accepted": 3, "angle_from_the_leaving_atom": 111}, {"atoms": "Si2–H10", "group": "H", "length_ang": 1.5, "bond_order": 0.88, "charge": -0.2, "angle_from_the_leaving_atom": 107}, {"atoms": "Si2–H11", "group": "H", "length_ang": 1.499, "bond_order": 0.88, "charge": -0.2, "angle_from_the_leaving_atom": 107}]}, {"point": "saddle 1", "what": "Between the two ends of its descents, Si2–O4 forms.", "unstable_mode_per_cm": "89i", "that_mode_mostly_changes": ["Si2–O4"], "free_energy_at_25_C_kJ_per_mol": {"ωB97M-V": 17.8, "PBE0-D3(BJ)": 18.8, "r²SCAN-D4": 14.2, "LC-ωPBE-D3(BJ)": 22.8, "CCSD(T)": 21.9, "ωB97M-V in C-PCM": 16.2}, "energy_without_thermal_terms_by_ωB97M-V_kJ_per_mol": -57.7, "centre": "Si2", "centre's_charge": 0.87, "centre's_neighbours": [{"atoms": "Si2–Si3", "group": "SiH₃, which leaves", "length_ang": 2.343, "bond_order": 0.95, "charge": 0.33}, {"atoms": "Si2–O1", "group": "OH", "length_ang": 1.681, "bond_order": 0.73, "charge": -0.92, "hydrogen_bonds_accepted": 1, "angle_from_the_leaving_atom": 117}, {"atoms": "Si2–O4", "group": "O(N)", "length_ang": 2.308, "bond_order": 0.19, "charge": -0.63, "hydrogen_bonds_accepted": 2, "angle_from_the_leaving_atom": 78}, {"atoms": "Si2–H10", "group": "H", "length_ang": 1.516, "bond_order": 0.84, "charge": -0.24, "angle_from_the_leaving_atom": 105}, {"atoms": "Si2–H11", "group": "H", "length_ang": 1.488, "bond_order": 0.88, "charge": -0.2, "angle_from_the_leaving_atom": 114}], "other_imaginary_modes_counted_as_real_per_cm": ["36i"]}, {"point": "intermediate 1", "what": "an adduct", "molecules": "Si₂H₈NO₂⁻ + 3 H₂O", "free_energy_at_25_C_kJ_per_mol": {"ωB97M-V": -6.5, "PBE0-D3(BJ)": -2.5, "r²SCAN-D4": -3.9, "LC-ωPBE-D3(BJ)": -0.8, "CCSD(T)": -2.3, "ωB97M-V in C-PCM": -3.2}, "energy_without_thermal_terms_by_ωB97M-V_kJ_per_mol": -78.6, "centre": "Si2", "centre's_charge": 0.89, "centre's_neighbours": [{"atoms": "Si2–Si3", "group": "SiH₃, which leaves", "length_ang": 2.366, "bond_order": 0.93, "charge": 0.27}, {"atoms": "Si2–O1", "group": "OH", "length_ang": 1.782, "bond_order": 0.55, "charge": -0.98, "hydrogen_bonds_accepted": 0, "angle_from_the_leaving_atom": 95}, {"atoms": "Si2–O4", "group": "O(N)", "length_ang": 1.917, "bond_order": 0.42, "charge": -0.59, "hydrogen_bonds_accepted": 2, "angle_from_the_leaving_atom": 92}, {"atoms": "Si2–H10", "group": "H", "length_ang": 1.492, "bond_order": 0.88, "charge": -0.2, "angle_from_the_leaving_atom": 118}, {"atoms": "Si2–H11", "group": "H", "length_ang": 1.502, "bond_order": 0.87, "charge": -0.22, "angle_from_the_leaving_atom": 117}]}, {"point": "saddle 2", "what": "Between the two ends of its descents, Si2–Si3 breaks.", "unstable_mode_per_cm": "94i", "that_mode_mostly_changes": ["Si2–Si3"], "free_energy_at_25_C_kJ_per_mol": {"ωB97M-V": 15.4, "PBE0-D3(BJ)": 26.9, "r²SCAN-D4": 26.7, "LC-ωPBE-D3(BJ)": 39.1, "CCSD(T)": 22.7, "ωB97M-V in C-PCM": 11.1}, "energy_without_thermal_terms_by_ωB97M-V_kJ_per_mol": -47.8, "centre": "Si2", "centre's_charge": 1.27, "centre's_neighbours": [{"atoms": "Si2–Si3", "group": "SiH₃, which leaves", "length_ang": 3.225, "bond_order": 0.23, "charge": -0.26}, {"atoms": "Si2–O1", "group": "OH", "length_ang": 1.668, "bond_order": 0.7, "charge": -0.89, "hydrogen_bonds_accepted": 1, "angle_from_the_leaving_atom": 80}, {"atoms": "Si2–O4", "group": "O(N)", "length_ang": 1.699, "bond_order": 0.65, "charge": -0.64, "hydrogen_bonds_accepted": 1, "angle_from_the_leaving_atom": 176}, {"atoms": "Si2–H10", "group": "H", "length_ang": 1.472, "bond_order": 0.88, "charge": -0.18, "angle_from_the_leaving_atom": 77}, {"atoms": "Si2–H11", "group": "H", "length_ang": 1.474, "bond_order": 0.87, "charge": -0.2, "angle_from_the_leaving_atom": 77}], "other_imaginary_modes_counted_as_real_per_cm": ["54i"]}, {"point": "intermediate 2", "what": "an intermediate with the bond broken and a new group on the centre", "molecules": "SiH₅NO₂ + SiH₃⁻ + 3 H₂O", "free_energy_at_25_C_kJ_per_mol": {"ωB97M-V": -4.3, "PBE0-D3(BJ)": 2.0, "r²SCAN-D4": -1.8, "LC-ωPBE-D3(BJ)": 17.6, "CCSD(T)": 4.0, "ωB97M-V in C-PCM": -11.9}, "energy_without_thermal_terms_by_ωB97M-V_kJ_per_mol": -69.6, "centre": "Si2", "centre's_charge": 1.36, "centre's_neighbours": [{"atoms": "Si2–Si3", "group": "SiH₃, which leaves", "length_ang": 4.338, "bond_order": 0, "charge": -0.26}, {"atoms": "Si2–O1", "group": "OH", "length_ang": 1.639, "bond_order": 0.78, "charge": -0.91, "hydrogen_bonds_accepted": 1, "angle_from_the_leaving_atom": 40}, {"atoms": "Si2–O4", "group": "O(N)", "length_ang": 1.673, "bond_order": 0.7, "charge": -0.66, "hydrogen_bonds_accepted": 0, "angle_from_the_leaving_atom": 125}, {"atoms": "Si2–H10", "group": "H", "length_ang": 1.475, "bond_order": 0.89, "charge": -0.18, "angle_from_the_leaving_atom": 130}, {"atoms": "Si2–H11", "group": "H", "length_ang": 1.479, "bond_order": 0.88, "charge": -0.21, "angle_from_the_leaving_atom": 69}]}, {"point": "saddle 3", "what": "Between the two ends of its descents, H9 moves from O1 to Si3.", "unstable_mode_per_cm": "991i", "that_mode_mostly_changes": ["O1–H9", "Si3–H9"], "free_energy_at_25_C_kJ_per_mol": {"ωB97M-V": 0.5, "PBE0-D3(BJ)": 5.1, "r²SCAN-D4": -1.7, "LC-ωPBE-D3(BJ)": 19.8, "CCSD(T)": 7.4, "ωB97M-V in C-PCM": -2.8}, "energy_without_thermal_terms_by_ωB97M-V_kJ_per_mol": -54.5, "centre": "Si2", "centre's_charge": 1.33, "centre's_neighbours": [{"atoms": "Si2–Si3", "group": "SiH₃, which leaves", "length_ang": 4.099, "bond_order": 0, "charge": -0.05}, {"atoms": "Si2–O1", "group": "OH", "length_ang": 1.619, "bond_order": 0.86, "charge": -0.96, "hydrogen_bonds_accepted": 1, "angle_from_the_leaving_atom": 42}, {"atoms": "Si2–O4", "group": "O(N)", "length_ang": 1.69, "bond_order": 0.66, "charge": -0.64, "hydrogen_bonds_accepted": 1, "angle_from_the_leaving_atom": 92}, {"atoms": "Si2–H10", "group": "H", "length_ang": 1.48, "bond_order": 0.89, "charge": -0.19, "angle_from_the_leaving_atom": 151}, {"atoms": "Si2–H11", "group": "H", "length_ang": 1.481, "bond_order": 0.88, "charge": -0.2, "angle_from_the_leaving_atom": 84}], "other_changing_bonds": [{"atoms": "O1–H9", "length_ang": 1.181, "bond_order": 0.44}, {"atoms": "Si3–H9", "length_ang": 1.9, "bond_order": 0.48}]}, {"point": "the products' complex", "molecules": "SiH₄NO₂⁻ + SiH₄ + 3 H₂O", "free_energy_at_25_C_kJ_per_mol": {"ωB97M-V": -102.6, "PBE0-D3(BJ)": -80.7, "r²SCAN-D4": -94.0, "LC-ωPBE-D3(BJ)": -86.1, "CCSD(T)": -97.7, "ωB97M-V in C-PCM": -103.4}, "energy_without_thermal_terms_by_ωB97M-V_kJ_per_mol": -166.4, "centre": "Si2", "centre's_charge": 1.32, "centre's_neighbours": [{"atoms": "Si2–Si3", "group": "SiH₄, which leaves", "length_ang": 4.048, "bond_order": 0, "charge": 0.57}, {"atoms": "Si2–O1", "group": "O", "length_ang": 1.59, "bond_order": 0.99, "charge": -1.08, "hydrogen_bonds_accepted": 2}, {"atoms": "Si2–O4", "group": "O(N)", "length_ang": 1.697, "bond_order": 0.64, "charge": -0.66, "hydrogen_bonds_accepted": 0}, {"atoms": "Si2–H10", "group": "H", "length_ang": 1.489, "bond_order": 0.85, "charge": -0.22}, {"atoms": "Si2–H11", "group": "H", "length_ang": 1.492, "bond_order": 0.85, "charge": -0.23}]}], "barrier": {"at_25_C_kJ_per_mol": {"ωB97M-V": 27.2, "PBE0-D3(BJ)": 39.7, "r²SCAN-D4": 40.9, "LC-ωPBE-D3(BJ)": 44.5, "CCSD(T)": 32.7, "ωB97M-V in C-PCM": 30.3}, "range_over_the_methods_kJ_per_mol": 17.3, "that_range_as_percent_of_ωB97M-V's_barrier": 64, "by_ωB97M-V_it_runs": "from the reactants' complex to saddle 1", "its_parts_by_ωB97M-V_kJ_per_mol": {"energy_in_a_vacuum": 26.0, "the_continuum": -3.6, "zero_point_energy": -1.3, "thermal_enthalpy": -2.7, "minus_T_times_entropy": 8.7}, "the_same_rise_by_the_structures'_B3LYP-D4_kJ_per_mol": 41.5}, "rates": [{"celsius": 25, "barrier_by_ωB97M-V_kJ_per_mol": 27.2, "log10_of_the_rate_per_second_with_1_mol_per_L_of_etchant": {"ωB97M-V": 8.0, "PBE0-D3(BJ)": 5.8, "r²SCAN-D4": 5.6, "LC-ωPBE-D3(BJ)": 5.0, "CCSD(T)": 7.1, "ωB97M-V in C-PCM": 7.5}, "log10_of_the_dilute_rate_constant_from_the_separate_reactants_by_ωB97M-V_L_per_mol_s": 9.7}, {"celsius": 80, "barrier_by_ωB97M-V_kJ_per_mol": 29.1, "log10_of_the_rate_per_second_with_1_mol_per_L_of_etchant": {"ωB97M-V": 8.6, "PBE0-D3(BJ)": 7.0, "r²SCAN-D4": 6.9, "LC-ωPBE-D3(BJ)": 5.7, "CCSD(T)": 7.9, "ωB97M-V in C-PCM": 8.2}}], "another_path": {"mechanism": "associative: the centre takes a new group, and the bond breaks afterwards", "points": ["the reactants' complex", "saddle 1", "intermediate 1", {"point": "saddle 4", "what": "Between the two ends of its descents, Si2–Si3 breaks and H9 moves from O1 to Si3.", "unstable_mode_per_cm": "113i", "that_mode_mostly_changes": ["Si2–Si3", "Si3–H9"], "free_energy_at_25_C_kJ_per_mol": {"ωB97M-V": 19.3, "PBE0-D3(BJ)": 29.5, "r²SCAN-D4": 30.2, "LC-ωPBE-D3(BJ)": 42.3, "CCSD(T)": 26.7, "ωB97M-V in C-PCM": 16.2}, "energy_without_thermal_terms_by_ωB97M-V_kJ_per_mol": -44.1, "centre": "Si2", "centre's_charge": 1.26, "centre's_neighbours": [{"atoms": "Si2–Si3", "group": "SiH₃, which leaves", "length_ang": 3.132, "bond_order": 0.28, "charge": -0.23}, {"atoms": "Si2–O1", "group": "OH", "length_ang": 1.681, "bond_order": 0.67, "charge": -0.87, "hydrogen_bonds_accepted": 2, "angle_from_the_leaving_atom": 82}, {"atoms": "Si2–O4", "group": "O(N)", "length_ang": 1.696, "bond_order": 0.65, "charge": -0.66, "hydrogen_bonds_accepted": 0, "angle_from_the_leaving_atom": 175}, {"atoms": "Si2–H10", "group": "H", "length_ang": 1.472, "bond_order": 0.88, "charge": -0.18, "angle_from_the_leaving_atom": 77}, {"atoms": "Si2–H11", "group": "H", "length_ang": 1.475, "bond_order": 0.86, "charge": -0.2, "angle_from_the_leaving_atom": 77}], "other_changing_bonds": [{"atoms": "Si3–H9", "length_ang": 2.657, "bond_order": 0.05}], "other_imaginary_modes_counted_as_real_per_cm": ["59i"]}, "the products' complex"], "barrier_at_25_C_kJ_per_mol": {"ωB97M-V": 28.7, "PBE0-D3(BJ)": 42.3, "r²SCAN-D4": 44.4, "LC-ωPBE-D3(BJ)": 47.7, "CCSD(T)": 36.6, "ωB97M-V in C-PCM": 30.3}}, "net_reaction": {"about": "That bond's reaction with the neutral reagent, between separate molecules in the continuum with no explicit water, each at 1 mol/L but for water, which is pure. Against eight measured equilibria, ωB97M-V's net reactions are 28 kJ/mol (109%) too favourable for the four in which HF replaces a borate's OH, and 6 (47%) off on average for the rest.", "smiles": "NO + O[SiH2][SiH3] >> NO[SiH2]O + [SiH4]", "free_energy_at_25_C_kJ_per_mol": {"ωB97M-V": -108.1, "PBE0-D3(BJ)": -86.2, "r²SCAN-D4": -101.9, "LC-ωPBE-D3(BJ)": -92.3, "CCSD(T)": -104.2, "ωB97M-V in C-PCM": -109.2}, "energy_without_thermal_terms_by_ωB97M-V_kJ_per_mol": -106.5}, "starts_in_the_search": 8515, "series": ["Si–SiH₃, with H or OH on the centre, in which what changes is the number of OH groups on the centre", "MH₂(OH)–M′H₃, in which what changes is the elements M and M′", "SiH₂(OH) bound to a larger piece of Si or SiGe, in which what changes is the group that leaves", "SiH₂(OH) bound to a substituted Si, in which what changes is the group that leaves", "SiH₂(OH) bound to a dopant, in which what changes is the group that leaves", "SiH₂(OH)–SiH₃ with each etchant"], "structures_ang": {"the separate cluster": ["O 1.200 1.192 0.939", "Si -0.329 0.684 0.506", "Si -0.036 -1.177 -0.893", "H 1.281 1.957 1.530", "H -1.120 0.325 1.715", "H -1.060 1.772 -0.199", "H 0.677 -2.265 -0.173", "H -1.366 -1.682 -1.326", "H 0.752 -0.807 -2.098"], "the reactants' complex": ["O -0.304 -0.765 0.513", "Si 0.894 -1.819 0.763", "Si 2.556 -1.626 -0.903", "O 0.333 1.748 0.176", "N 0.198 2.048 -1.216", "O -2.447 -0.374 1.959", "O -1.109 -0.325 -2.041", "O -1.999 2.384 1.647", "H -0.355 2.909 -1.258", "H 1.577 -1.630 2.085", "H 0.425 -3.243 0.768", "H 3.035 -0.219 -1.023", "H 3.749 -2.474 -0.612", "H 2.050 -2.028 -2.246", "H 0.106 0.764 0.275", "H 1.136 2.302 -1.543", "H -1.628 -0.586 1.406", "H -3.194 -0.711 1.443", "H -0.907 -0.664 -1.133", "H -0.681 0.565 -1.986", "H -2.264 1.448 1.799", "H -1.170 2.293 1.128"], "saddle 1": ["O 1.741 1.130 0.428", "Si 0.372 1.637 -0.404", "Si -1.555 2.042 0.865", "O -0.312 -0.496 0.149", "N 0.398 -0.934 1.310", "O 3.209 -0.546 -1.369", "O 0.772 -1.859 -1.816", "O -2.661 -1.659 0.076", "H 1.508 0.312 0.967", "H 0.873 3.016 -0.790", "H 0.108 1.063 -1.752", "H -1.435 1.422 2.216", "H -1.852 3.489 1.098", "H -2.771 1.471 0.221", "H -0.245 -0.883 2.108", "H 0.615 -1.929 1.187", "H 2.419 -1.091 -1.588", "H 2.847 0.114 -0.741", "H 0.738 -2.786 -1.540", "H 0.318 -1.344 -1.073", "H -1.775 -1.175 0.106", "H -3.312 -0.995 0.343"], "intermediate 1": ["O -2.978 -1.028 -1.592", "Si -1.451 -0.423 -0.904", "Si -2.471 0.599 0.970", "O 0.301 -0.002 -0.246", "N 0.725 1.352 -0.314", "O 0.941 -0.890 2.229", "O 3.433 0.916 0.136", "O 2.372 -1.521 -1.070", "H -3.577 -0.330 -1.897", "H -0.960 -1.825 -0.760", "H -1.128 0.473 -2.065", "H -1.613 1.551 1.738", "H -2.901 -0.446 1.948", "H -3.712 1.351 0.612", "H 0.476 1.696 -1.251", "H 0.147 1.891 0.342", "H 0.707 -0.569 1.318", "H 1.883 -0.687 2.319", "H 2.488 1.213 0.012", "H 3.398 0.006 -0.215", "H 2.351 -2.322 -0.525", "H 1.569 -1.004 -0.788"], "saddle 2": ["O -0.185 0.719 -0.461", "Si -0.846 -0.744 -0.006", "Si -2.927 0.101 -2.320", "O 0.149 -1.188 1.298", "N 1.532 -1.416 0.963", "O 1.448 2.279 1.116", "O 2.515 -0.400 -1.498", "O 0.433 0.813 3.306", "H -0.740 1.076 -1.187", "H -2.139 -0.699 0.697", "H -0.691 -1.814 -1.008", "H -2.802 -0.027 -3.838", "H -4.112 1.065 -2.306", "H -3.726 -1.181 -2.090", "H 1.696 -2.404 1.180", "H 2.056 -0.885 1.667", "H 2.360 2.024 0.912", "H 0.895 1.750 0.494", "H 1.860 0.292 -1.675", "H 2.185 -0.804 -0.654", "H 0.195 0.033 2.768", "H 0.842 1.410 2.641"], "intermediate 2": ["O 0.117 1.137 1.230", "Si -0.390 0.117 2.408", "Si -1.904 2.035 -1.176", "O 0.511 -1.293 2.434", "N 0.396 -2.107 1.251", "O 2.631 0.585 0.002", "O -0.656 -1.206 -1.225", "O 1.854 -0.894 -2.267", "H -0.502 1.313 0.433", "H -0.100 0.679 3.741", "H -1.818 -0.208 2.201", "H -1.536 3.492 -1.417", "H -3.342 2.248 -0.722", "H -2.196 1.652 -2.621", "H 0.013 -2.999 1.583", "H 1.365 -2.302 0.980", "H 1.774 0.790 0.427", "H 2.390 0.083 -0.808", "H -0.954 -0.275 -1.102", "H -0.367 -1.494 -0.320", "H 1.801 -0.338 -3.059", "H 0.913 -1.015 -1.974"], "saddle 3": ["O -1.122 0.057 0.552", "Si -0.129 -0.956 1.333", "Si -0.392 3.049 0.497", "O 1.402 -1.055 0.625", "N 1.422 -1.603 -0.708", "O 3.000 1.251 0.780", "O -0.864 -2.811 -1.989", "O -2.739 -0.767 -1.444", "H -0.858 1.208 0.539", "H -0.717 -2.314 1.354", "H 0.240 -0.484 2.687", "H -0.784 3.882 -0.706", "H -0.854 3.959 1.616", "H 1.098 3.353 0.530", "H 2.207 -2.261 -0.699", "H 1.716 -0.826 -1.309", "H 2.462 0.431 0.749", "H 2.347 1.966 0.688", "H -1.581 -2.153 -1.853", "H -0.092 -2.418 -1.516", "H -2.192 -0.437 -0.683", "H -3.568 -1.071 -1.044"], "the products' complex": ["O 0.142 -1.313 -0.620", "Si 1.411 -0.364 -0.752", "Si 0.286 0.695 2.989", "O 1.242 1.163 -0.033", "N 0.203 1.979 -0.600", "O -0.488 -2.821 1.437", "O -1.217 1.310 -3.000", "O -1.625 -1.432 -2.530", "H -0.504 2.067 0.138", "H 2.616 -0.838 -0.015", "H 1.769 -0.104 -2.177", "H -0.239 0.484 4.364", "H 1.210 -0.416 2.662", "H 1.007 1.990 2.954", "H -0.695 1.527 -2.188", "H 0.625 2.909 -0.688", "H -0.215 -2.225 0.672", "H 0.190 -2.679 2.113", "H -0.951 -1.412 -1.773", "H -1.428 0.355 -2.897", "H -0.857 0.723 2.048", "H -2.479 -1.597 -2.105"], "saddle 4": ["O 0.265 -0.603 -0.754", "Si -1.130 -0.845 0.155", "Si -2.483 0.305 -2.426", "O -0.482 -1.584 1.537", "N 0.448 -0.797 2.300", "O 0.633 2.032 2.165", "O 2.689 -1.802 -0.022", "O 1.862 1.731 -0.374", "H -0.023 -0.335 -1.651", "H -2.023 -1.940 -0.260", "H -1.767 0.397 0.631", "H -2.552 1.786 -2.794", "H -3.883 0.183 -1.830", "H -2.805 -0.258 -3.807", "H 1.376 -1.154 2.046", "H 0.293 -1.092 3.269", "H 1.081 2.111 1.297", "H 0.490 1.054 2.241", "H 1.852 -1.397 -0.333", "H 3.250 -1.046 0.204", "H 1.329 0.920 -0.515", "H 1.581 2.334 -1.079"]}, "run_times": ["search by a learned potential (OrbMol-v2) plus a model of solvation, 2 runs (13 to 22 atoms): 217 to 890 s each on 16 vCPUs (AMD EPYC).", "convergence of saddles, with the descents to their ends, by B3LYP-D4 in C-PCM water, in PySCF, 4 runs (22 atoms): 379 to 583 s each on 8 vCPUs (AMD EPYC, Intel Xeon).", "relaxation of the lowest candidates by B3LYP-D4 in C-PCM water, in PySCF, 4 runs (22 atoms): 247 to 347 s each on 8 vCPUs (AMD EPYC, Intel Xeon).", "vibrations by B3LYP-D4 in C-PCM water, in PySCF, 8 runs (22 atoms): 289 to 537 s each on 16 vCPUs (AMD EPYC, Intel Xeon).", "def2-TZVPD single points in PySCF, in four functionals in SMD water, and in ωB97M-V also in C-PCM and a vacuum, 14 runs (5 to 22 atoms): 28 to 527 s each on 4 vCPUs (AMD EPYC, Intel Xeon).", "search by a learned potential (OrbMol-v2) plus a model of solvation, 4 runs (5 to 9 atoms): 16 to 237 s each on 4 vCPUs (AMD EPYC, Intel Xeon).", "relaxation of the lowest candidates by B3LYP-D4 in C-PCM water, in PySCF, 5 runs (5 to 13 atoms): 15 to 147 s each on 4 vCPUs (AMD EPYC, Intel Xeon).", "vibrations by B3LYP-D4 in C-PCM water, in PySCF, 5 runs (5 to 13 atoms): 13 to 181 s each on 4 vCPUs (AMD EPYC, Intel Xeon)."]}